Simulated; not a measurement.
{"formula": "Sr2AuN", "space_group": "Cmcm", "property": "shifts of the vibrations at Γ with pressure", "method": {"name": "harmonic modes at Γ, from force constants by perturbation theory in r²SCAN, in cells with 2% less and more volume, with the shape and atoms relaxed", "program": "The DFT code, with our own scripts for the modes and their slopes", "known_error": "In our only test on a metal, Sb, the slope was nearly twice the measured one, while in 14 insulators without moments, half of 62 measured slopes, all under 10 cm⁻¹ per GPa, were met within 0.4."}, "notes": ["A Grüneisen parameter is −d ln ν/d ln V, and a slope is that times the frequency over the bulk modulus, both at zero pressure and 0 K.", "Under 50 cm⁻¹ neither a Grüneisen parameter nor a slope counts as a value, since a small error in the forces can change them much.", "In our tests, two codes' Grüneisen parameters differed by up to 0.15 for lines above 170 cm⁻¹, and mostly by up to 0.4 for those from 90 to 150, and none under 90 was compared. For a line near 90 cm⁻¹ that pressure softens fast, they were −5.9 and −4.4.", "In our tests on 20 non-magnetic metals in r²SCAN, 1.5 times the k-points along each axis changed the highest line's Grüneisen parameter by 3% or less in 18, and by 10 and 14% in the other two.", "The k-points can move a metal's low modes far: in our tests a denser mesh raised one by half in one metal, and made a large imaginary one real in another.", "The values leave out spin–orbit coupling."], "caution": "Some of these results are doubtful; see the notes after them.", "values": {"highest_mode_slope_cm-1_per_GPa": 8.2, "highest_mode_gruneisen_parameter": 1.03, "least_gruneisen_parameter_of_modes_from_50_cm-1": -0.1, "modes": [{"frequency_cm-1": 30, "symmetry": "B1g", "allowed_in": "Raman", "gruneisen_parameter": null, "slope_cm-1_per_GPa": null, "kinetic_energy_and_motion": "Au 98%"}, {"frequency_cm-1": 49, "symmetry": "B3u", "allowed_in": "infrared", "gruneisen_parameter": null, "slope_cm-1_per_GPa": null, "kinetic_energy_and_motion": "Sr 51%, Au 45%"}, {"frequency_cm-1": 50, "symmetry": "B3g", "allowed_in": "Raman", "gruneisen_parameter": null, "slope_cm-1_per_GPa": null, "kinetic_energy_and_motion": "Au 80%, Sr 20%"}, {"frequency_cm-1": 54, "symmetry": "B1u", "allowed_in": "infrared", "gruneisen_parameter": 1.9, "slope_cm-1_per_GPa": 2.0, "kinetic_energy_and_motion": "Sr 49%, Au 47%"}, {"frequency_cm-1": 59, "symmetry": "Ag", "allowed_in": "Raman", "gruneisen_parameter": 2.1, "slope_cm-1_per_GPa": 2.5, "kinetic_energy_and_motion": "Au 97%"}, {"frequency_cm-1": 81, "symmetry": "B1g", "allowed_in": "Raman", "gruneisen_parameter": 0.4, "slope_cm-1_per_GPa": 0.7, "kinetic_energy_and_motion": "Sr 91%"}, {"frequency_cm-1": 85, "symmetry": "B2u", "allowed_in": "infrared", "gruneisen_parameter": 2.5, "slope_cm-1_per_GPa": 4.0, "kinetic_energy_and_motion": "Sr 49%, Au 48%"}, {"frequency_cm-1": 98, "symmetry": "B3g", "allowed_in": "Raman", "gruneisen_parameter": 2.1, "slope_cm-1_per_GPa": 4.0, "kinetic_energy_and_motion": "Sr 79%, Au 20%"}, {"frequency_cm-1": 102, "symmetry": "B3u", "allowed_in": "infrared", "gruneisen_parameter": 1.8, "slope_cm-1_per_GPa": 3.6, "kinetic_energy_and_motion": "Sr 96%"}, {"frequency_cm-1": 108, "symmetry": "B1g", "allowed_in": "Raman", "gruneisen_parameter": -0.1, "slope_cm-1_per_GPa": -0.1, "kinetic_energy_and_motion": "Sr 97%"}, {"frequency_cm-1": 115, "symmetry": "B1u", "allowed_in": "infrared", "gruneisen_parameter": 1.3, "slope_cm-1_per_GPa": 2.9, "kinetic_energy_and_motion": "Sr 97%"}, {"frequency_cm-1": 119, "symmetry": "Ag", "allowed_in": "Raman", "gruneisen_parameter": 1.4, "slope_cm-1_per_GPa": 3.3, "kinetic_energy_and_motion": "Sr 94%"}, {"frequency_cm-1": 161, "symmetry": "Ag", "allowed_in": "Raman", "gruneisen_parameter": 1.1, "slope_cm-1_per_GPa": 3.4, "kinetic_energy_and_motion": "Sr 99%"}, {"frequency_cm-1": 175, "symmetry": "B2u", "allowed_in": "infrared", "gruneisen_parameter": 1.07, "slope_cm-1_per_GPa": 3.6, "kinetic_energy_and_motion": "Sr 99%"}, {"frequency_cm-1": 185, "symmetry": "B3g", "allowed_in": "Raman", "gruneisen_parameter": 1.32, "slope_cm-1_per_GPa": 4.7, "kinetic_energy_and_motion": "Sr 99%"}, {"frequency_cm-1": 257, "symmetry": "B3u", "allowed_in": "infrared", "gruneisen_parameter": 1.39, "slope_cm-1_per_GPa": 6.9, "kinetic_energy_and_motion": "N 92%; stretches Sr–N"}, {"frequency_cm-1": 259, "symmetry": "B1g", "allowed_in": "Raman", "gruneisen_parameter": 1.48, "slope_cm-1_per_GPa": 7.5, "kinetic_energy_and_motion": "N 89%; stretches Sr–N"}, {"frequency_cm-1": 261, "symmetry": "B1u", "allowed_in": "infrared", "gruneisen_parameter": 1.81, "slope_cm-1_per_GPa": 9.2, "kinetic_energy_and_motion": "N 92%; stretches Sr–N"}, {"frequency_cm-1": 290, "symmetry": "B3g", "allowed_in": "Raman", "gruneisen_parameter": 0.93, "slope_cm-1_per_GPa": 5.2, "kinetic_energy_and_motion": "N 98%; stretches Sr–N"}, {"frequency_cm-1": 354, "symmetry": "B2u", "allowed_in": "infrared", "gruneisen_parameter": 1.07, "slope_cm-1_per_GPa": 7.4, "kinetic_energy_and_motion": "N 94%; stretches Sr–N"}, {"frequency_cm-1": 410, "symmetry": "Ag", "allowed_in": "Raman", "gruneisen_parameter": 1.03, "slope_cm-1_per_GPa": 8.2, "kinetic_energy_and_motion": "N 96%; stretches Sr–N"}], "bulk_modulus_GPa": 52, "percent_change_of_axes_for_1_percent_of_volume": {"a": 0.38, "b": 0.32, "c": 0.3}}, "structure": {"cell": {"a": 3.751, "b": 19.083, "c": 5.252}, "sites": [["Sr", "4c", 0, 0.1003, 0.25], ["Sr", "4c", 0, 0.2854, 0.25], ["Au", "4c", 0, 0.4602, 0.25], ["N", "4c", 0, 0.6921, 0.25]], "relaxed_in": "r²SCAN", "starting_structure": "a measured one from the Crystallography Open Database"}, "ground_state": {"method": "r²SCAN", "program": "dft", "energy_above_hull_meV_per_atom": 3, "magnetic_order": "none"}, "notes_on_the_results": {"notes": ["If it's really a metal, free electrons largely hide the infrared lines.", "A separate calculation of its harmonic spectrum, by frozen waves, found no imaginary mode at its own wavevectors.", "The remaining notes are on the crystal's structure and ground state.", "The ground state's bands, in r²SCAN, touch or overlap only slightly, and that functional can close a real gap."]}, "run_times": {"this_property": ["r²SCAN relaxation in a fixed cell, 6 runs (8 atoms, 200 k-points): from 8 s (2 steps) to 12 s (3 steps) on 16 vCPUs (AMD EPYC), summing to 60 s.", "r²SCAN DFPT Γ-point phonons with their ground state, 3 runs (8 atoms, 480 k-points): 11 to 12 min each on 16 vCPUs (AMD EPYC), summing to 35 min.", "Together these used 9.6 vCPU-hours."]}}